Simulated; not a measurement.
{"title": "H(g) + Cl* → HCl(g), at a surface Si atom on Cl-covered Si₀.₅Ge₀.₅(001)-2×1, strained to the lattice of Si (−2.0%)", "sort": "abstraction by a radical", "process": "epitaxy on Si₀.₅Ge₀.₅ from the vapour, or its doping, pretreatment or contamination", "equation": "H(g) + Cl* → HCl(g)", "surface": "Cl-covered Si₀.₅Ge₀.₅(001)-2×1, strained to the lattice of Si (−2.0%): rows of dimers, eight to a cell. Each dangling bond bears Cl. The site is a surface Si atom. In the equation, * marks a group on the surface.", "molecules": ["atomic hydrogen"], "series": [{"series": "abstraction by a radical, as the crystal changes (reaction: H(g) + Cl* → HCl(g); face: (001)-2×1; cover of the other sites: Cl; strain: that of growth on Si; at a surface Si atom)", "what_changes": "the crystal", "here": "Si₀.₅Ge₀.₅"}], "method": {"slab": "The slab has 7 atomic layers, and was built, before its strain, at the weighted mean of the r²SCAN+rVV10 lattice constants of Si and Ge. Its atoms are in one fixed random arrangement, apart from the site's, and other arrangements would give other values. Its lowest two layers are held, as is the underside's ending of H. The top's reconstruction and cover were chosen, and weren't tested against others. For this record DFT relaxed all but the 64 held atoms of the slab's 160 (Ge₅₅Si₅₇H₃₂Cl₁₆), in a periodic cell of 15.37 by 15.37 Å at 90° (2.36 nm²) that is 27.5 Å high.", "dft": "Plane-wave PAW DFT in our DFT code, with a cutoff of 510 eV (around which the plane waves fade out), the single k-point (0.25, 0.25), Gaussian smearing of 0.02 eV and a dipole correction. Each gas is one molecule in a box, at the same cutoff. Structures were converged on r²SCAN+rVV10's own forces, to 0.03 eV/Å unless a doubt says otherwise, by our optimiser, in which a learned potential only chooses the next point. Each energy is then a single point with a search for lower electronic states, magnetic ones included. The values in HSE06-D3(BJ), rev-vdW-DF2 and RPBE are such single points on r²SCAN+rVV10's structures, and not those methods' own minima or saddles. RPBE has no dispersion term, so can put a state that dispersion binds, as it does a large adsorbed molecule, far too high.", "search": "Paths were searched with the potential PET-MAD (PET-MAD-S 1.6, learned from r²SCAN without spin), with D3(BJ) added. From 1 choice of reacting atoms it relaxed 80 poses with the bonds half made, tried to climb from 6 of them to saddles, and drove the bonds from 10 other starts, and found 10 paths, repeats included. One of the lowest paths was then tried in DFT. Each saddle has a negative curvature in DFT, and was followed down on both sides. A lower path, or another reaction altogether, may exist. Any barrier between the gas and the path's start wasn't searched for in DFT.", "clusters": "A value “on a cluster” is the slab's in HSE06-D3(BJ), plus the named method's less HSE06-D3(BJ)'s on H10ClGeSi3, which is cut from each structure around the reacting atoms, with H on its 9 cut bonds. A gas is its own cluster. Those runs are our DFT code's, all-electron and scalar-relativistic, with the functionals in x2c-TZVPPall with added diffuse functions, and with no counterpoise correction. CCSD(T) is on restricted Hartree–Fock orbitals, with a frozen core and frozen natural orbitals, in x2c-TZVPPall, and MP2 adds the step to x2c-QZVPPall with diffuse functions, without extrapolating. Whatever the cluster leaves out, such as most of a molecule's binding by dispersion, stays the hybrid's. As a test of the cut, the change from r²SCAN+rVV10 to HSE06-D3(BJ) in the barrier differs by 0.00 eV between cluster and slab, or 0% of that value.", "zero_point_terms": "They are harmonic, from the vibrations of 6 atoms at and around the reacting bonds, with all the others held. Each is for r²SCAN+rVV10's own states, and needn't suit a method whose value is between others."}, "known_errors": ["This sort of step missed our check against measurements. Against 3 measured activation energies for an H atom to take hydrogen from silicon or diamond, with zero-point terms added and the lowest of our mechanisms for each, r²SCAN+rVV10 was off by 0.15 eV on average (131% of their mean size), and too low in each. Most of that error is diamond's, as silicon has almost no barrier.", "In 94 random steps of this kind, a second search with two to four times the tries found a path more than 0.1 eV lower, or one with no barrier, in 6, where barriers averaged 1.0 eV. Six slower ones hadn't ended, and neither search can find a mechanism that wasn't among its routes.", "On our structures, mostly of non-metals, VASP's single points repeated 133 of r²SCAN+rVV10's barriers to 0.008 eV on average (1% of their mean size), and 159 reaction energies to 0.012 eV (1%). A finer k-mesh moved such values by under 0.01 eV on average (under 1%), and by 0.17 eV at most.", "Energies are electronic ones, extrapolated to no smearing, with no zero-point, thermal or entropy terms and no spin–orbit coupling. They hold for this slab and coverage, and the slab's size wasn't varied for this case."], "reacting_bonds": {"site_and_mechanism": "the radical bonds to the Cl atom", "bonds_to_form": ["H161–Cl159"], "bonds_to_break": ["Si11–Cl159"]}, "outcome": "One saddle was found on the path. The path's largest rise is from the path's end to the products apart.", "values": [{"quantity": "barrier", "definition": "The energy of the saddle less that of intermediate 1.", "eV": {"r²SCAN+rVV10": 0.23, "CCSD(T) on a cluster": 0.51, "HSE06-D3(BJ)": 0.35, "rev-vdW-DF2": 0.12, "RPBE": 0.2, "ωB97M-V on a cluster": 0.5}, "agreement": "The slab's 3 methods with dispersion span 0.23 eV, or 100% of r²SCAN+rVV10's value.", "zero_point_term_to_add_eV": {"r²SCAN+rVV10": 0.0}}, {"quantity": "saddle's energy from the gas", "definition": "The energy of the saddle less that of the reactants apart. It's negative where the saddle lies below the gas's level.", "eV": {"r²SCAN+rVV10": 0.18, "CCSD(T) on a cluster": 0.5, "HSE06-D3(BJ)": 0.34, "rev-vdW-DF2": 0.08, "RPBE": 0.25, "ωB97M-V on a cluster": 0.53}, "agreement": "The slab's 3 methods with dispersion agree on the sign, and span 0.26 eV, or 144% of r²SCAN+rVV10's value. RPBE, without dispersion, has the same sign as r²SCAN+rVV10.", "zero_point_term_to_add_eV": {"r²SCAN+rVV10": 0.02}}, {"quantity": "reverse barrier", "definition": "The energy of the saddle less that of the path's end.", "eV": {"r²SCAN+rVV10": 0.81, "CCSD(T) on a cluster": 1.11, "HSE06-D3(BJ)": 0.96, "rev-vdW-DF2": 0.86, "RPBE": 0.97, "ωB97M-V on a cluster": 1.09}, "agreement": "The slab's 3 methods with dispersion span 0.15 eV, or 19% of r²SCAN+rVV10's value.", "zero_point_term_to_add_eV": {"r²SCAN+rVV10": -0.16}}, {"quantity": "largest rise", "definition": "Each method's own largest rise from one state to a later one, between the reactants and the products, among the states that it calculated. In r²SCAN+rVV10 it's from the path's end to the products apart.", "eV": {"r²SCAN+rVV10": 0.26, "CCSD(T) on a cluster": 0.51, "HSE06-D3(BJ)": 0.35, "rev-vdW-DF2": 0.28, "RPBE": 0.25, "ωB97M-V on a cluster": 0.53}, "agreement": "The slab's 3 methods with dispersion span 0.09 eV, or 35% of r²SCAN+rVV10's value.", "zero_point_term_to_add_eV": {"r²SCAN+rVV10": -0.04}}, {"quantity": "adsorption energy", "definition": "The energy of intermediate 1 less that of the reactants apart. It's negative where the gas binds, before it reacts. Only places near the reacting sites were searched.", "eV": {"r²SCAN+rVV10": -0.04, "CCSD(T) on a cluster": 0.0, "HSE06-D3(BJ)": -0.01, "rev-vdW-DF2": -0.05, "RPBE": 0.06, "ωB97M-V on a cluster": 0.03}, "agreement": "The slab's 3 methods with dispersion agree on the sign, and span 0.04 eV. RPBE, without dispersion, has the opposite sign to r²SCAN+rVV10.", "zero_point_term_to_add_eV": {"r²SCAN+rVV10": 0.02}}, {"quantity": "reaction energy", "definition": "The energy of the products apart less that of the reactants apart. It's negative where the step releases energy. The surface after was relaxed from this path's end, and may not be in its lowest form.", "eV": {"r²SCAN+rVV10": -0.36, "CCSD(T) on a cluster": -0.36, "HSE06-D3(BJ)": -0.31, "rev-vdW-DF2": -0.5, "RPBE": -0.72, "ωB97M-V on a cluster": -0.27}, "agreement": "The slab's 3 methods with dispersion agree on the sign, and span 0.19 eV, or 53% of r²SCAN+rVV10's value. RPBE, without dispersion, has the same sign as r²SCAN+rVV10.", "zero_point_term_to_add_eV": {"r²SCAN+rVV10": 0.14}}, {"quantity": "reaction energy before anything leaves", "definition": "The energy of the path's end less that of the reactants apart.", "eV": {"r²SCAN+rVV10": -0.63, "CCSD(T) on a cluster": -0.61, "HSE06-D3(BJ)": -0.62, "rev-vdW-DF2": -0.79, "RPBE": -0.72, "ωB97M-V on a cluster": -0.56}, "agreement": "The slab's 3 methods with dispersion agree on the sign, and span 0.17 eV, or 27% of r²SCAN+rVV10's value. RPBE, without dispersion, has the same sign as r²SCAN+rVV10.", "zero_point_term_to_add_eV": {"r²SCAN+rVV10": 0.17}}, {"quantity": "desorption energy of what leaves", "definition": "The energy of the products apart less that of the path's end. It includes the surface's relaxation afterwards, and no barrier to it was searched for.", "eV": {"r²SCAN+rVV10": 0.26, "CCSD(T) on a cluster": 0.25, "HSE06-D3(BJ)": 0.31, "rev-vdW-DF2": 0.28, "RPBE": -0.01, "ωB97M-V on a cluster": 0.29}, "agreement": "The slab's 3 methods with dispersion agree on the sign, and span 0.05 eV, or 19% of r²SCAN+rVV10's value.", "zero_point_term_to_add_eV": {"r²SCAN+rVV10": -0.04}}], "rate_constants": {"about": "log₁₀ of rates in s⁻¹ over one saddle at one site, by harmonic transition-state theory. Each takes its method's energies, and r²SCAN+rVV10's quantum vibrations of the atoms that the zero-point terms cover, with those under 50 cm⁻¹ raised to that. The spread is that of the methods with dispersion. It isn't the whole error, since tunnelling, other paths, anharmonic motion and the other atoms' entropy are left out. None is given where a barrier is too low for the theory, or from a molecule that the method binds by under 3kT. They haven't been checked against measurements, and aren't rates of growth or etching.", "tables": [{"of": "From the gas over the saddle. It's for a free site and an ideal gas at 1 Torr, and holds while adsorbed molecules mostly desorb again. None is given where they would mostly fill the site.", "rates": [{"celsius": 400, "log10_per_second": {"r²SCAN+rVV10": 4.5, "CCSD(T) on a cluster": 2.1, "HSE06-D3(BJ)": 3.3, "rev-vdW-DF2": 5.3, "RPBE": 4.0, "ωB97M-V on a cluster": 1.9}, "spread_in_decades": 3.4}, {"celsius": 600, "log10_per_second": {"r²SCAN+rVV10": 4.9, "CCSD(T) on a cluster": 3.1, "HSE06-D3(BJ)": 4.0, "rev-vdW-DF2": 5.5, "RPBE": 4.5, "ωB97M-V on a cluster": 2.9}, "spread_in_decades": 2.6}, {"celsius": 800, "log10_per_second": {"r²SCAN+rVV10": 5.1, "CCSD(T) on a cluster": 3.6, "HSE06-D3(BJ)": 4.4, "rev-vdW-DF2": null, "RPBE": 4.8, "ωB97M-V on a cluster": 3.5}}, {"celsius": 1000, "log10_per_second": {"r²SCAN+rVV10": 5.3, "CCSD(T) on a cluster": 4.0, "HSE06-D3(BJ)": 4.7, "rev-vdW-DF2": null, "RPBE": 5.0, "ωB97M-V on a cluster": 3.9}}]}, {"of": "Backwards from the path's end over the saddle. The molecule can desorb instead, so this doesn't rank gases by how readily they react.", "rates": [{"celsius": 400, "log10_per_second": {"r²SCAN+rVV10": 7.9, "CCSD(T) on a cluster": 5.6, "HSE06-D3(BJ)": 6.8, "rev-vdW-DF2": 7.5, "RPBE": null, "ωB97M-V on a cluster": 5.8}, "spread_in_decades": 2.3}, {"celsius": 600, "log10_per_second": {"r²SCAN+rVV10": 9.1, "CCSD(T) on a cluster": null, "HSE06-D3(BJ)": 8.2, "rev-vdW-DF2": 8.8, "RPBE": null, "ωB97M-V on a cluster": 7.5}}]}]}, "notes": ["Where two minima follow each other on the path, the saddle between them wasn't located. They can differ in conformation or in bonding.", "In the potential, 10 of the 10 paths that were found reached the product with no saddle."], "states": {"about": "All of these are r²SCAN+rVV10's, unless a key names another method. An atom's number is its place in the cell, and a bonded neighbour is any atom within about 1.3 times the sum of the covalent radii, which at a saddle can be a mere contact. Energies count from the surface before the step, with any arriving gas far away. An imaginary wavenumber is from DFT's curvature along a direction that the optimiser's model gave, so its size is a lower limit. Stiff vibrations are the harmonic ones above 1300 cm⁻¹, of the atoms around the reacting bonds alone. Bader's charges are left out where their basins were doubtful, and on a slab with covalent bonds between like atoms, where their signs can mislead. Löwdin's are on another scale, and are too positive by the electrons that their orbitals miss, as their mean shows. Atoms' moments are Hirshfeld's. A slab's gap and edges are those of the whole thin slab at its k-points, surface states and underside included, so they aren't the material's own. Those points omit Γ, so they can overstate even the slab's gap, and serve only to compare states. Where a molecule has no bound empty level, its LUMO is a state of its box. The dipole is the whole cell's, and is positive where its positive end is on top.", "in_order": [{"state": "the surface before the step", "is": "a minimum", "lengths_Å": {"Si11–Cl159": 2.05}, "bonded_neighbours_Å": {"Si11": "Cl159 2.05, Si27 2.34, Si12 2.40, Ge23 2.37", "Cl159": "Si11 2.05"}, "loewdin_charges_e": {"Si11": 0.4, "Cl159": -0.18, "mean of all atoms": 0.04}, "gap_eV": {"r²SCAN+rVV10": 1.71, "HSE06-D3(BJ)": 2.14}, "band_edges_from_the_vacuum_eV": {"r²SCAN+rVV10": {"highest_filled": -6.29, "lowest_empty": -4.58}, "HSE06-D3(BJ)": {"highest_filled": -6.59, "lowest_empty": -4.45}}, "dipole_e_Å": -1.49}, {"state": "the arriving gas", "is": "an atom of H", "bonded_neighbours_Å": {"H161": "none"}, "loewdin_charges_e": {"H161": 0.0, "mean of all atoms": 0.0}, "moments_muB": {"molecule": 1.0, "H161": 1.0}}, {"state": "the path's start", "is": "a minimum", "energy_eV": -0.03, "lengths_Å": {"H161–Cl159": 2.98, "Si11–Cl159": 2.05}}, {"state": "intermediate 1", "is": "a minimum", "energy_eV": -0.04, "lengths_Å": {"H161–Cl159": 2.91, "Si11–Cl159": 2.06}, "bonded_neighbours_Å": {"Si11": "Cl159 2.06, Si27 2.34, Si12 2.40, Ge23 2.37", "Cl159": "Si11 2.06", "H161": "none"}, "loewdin_charges_e": {"Si11": 0.39, "Cl159": -0.18, "H161": 0.0, "mean of all atoms": 0.04}, "moments_muB": {"cell": 1.0, "H161": 0.92}, "gap_eV": {"r²SCAN+rVV10": 1.71, "HSE06-D3(BJ)": 2.14}, "dipole_e_Å": -1.5}, {"state": "the saddle", "is": "a saddle", "energy_eV": 0.18, "lengths_Å": {"H161–Cl159": 1.68, "Si11–Cl159": 2.2}, "angles_deg": {"Si11–Cl159–H161": 174}, "imaginary_wavenumber_per_cm": 690, "bonded_neighbours_Å": {"Si11": "Cl159 2.20, Si27 2.34, Si12 2.40, Ge23 2.37", "Cl159": "H161 1.68, Si11 2.20", "H161": "Cl159 1.68"}, "loewdin_charges_e": {"Si11": 0.28, "Cl159": -0.14, "H161": 0.06, "mean of all atoms": 0.04}, "moments_muB": {"cell": 1.0, "H161": 0.53, "Si11": 0.18, "Cl159": 0.15}, "gap_eV": {"r²SCAN+rVV10": 1.63, "HSE06-D3(BJ)": 2.01}, "dipole_e_Å": -1.46}, {"state": "the path's end", "is": "a minimum", "energy_eV": -0.63, "lengths_Å": {"H161–Cl159": 1.3, "Si11–Cl159": 3.3}, "stiff_vibrations_per_cm": [2722], "bonded_neighbours_Å": {"Si11": "Si27 2.33, Si12 2.38, Ge23 2.37", "Cl159": "H161 1.30", "H161": "Cl159 1.30"}, "loewdin_charges_e": {"Si11": 0.09, "Cl159": -0.17, "H161": 0.25, "mean of all atoms": 0.04}, "moments_muB": {"cell": 1.0, "Si11": 0.54}, "gap_eV": {"r²SCAN+rVV10": 1.13, "HSE06-D3(BJ)": 1.44}, "dipole_e_Å": -1.48}, {"state": "the surface after the step", "is": "a minimum", "bonded_neighbours_Å": {"Si11": "Si27 2.33, Si12 2.39, Ge23 2.37"}, "loewdin_charges_e": {"Si11": 0.09, "mean of all atoms": 0.04}, "moments_muB": {"cell": 1.0, "Si11": 0.6}, "gap_eV": {"r²SCAN+rVV10": 1.14, "HSE06-D3(BJ)": 1.48}, "band_edges_from_the_vacuum_eV": {"r²SCAN+rVV10": {"highest_filled": -6.26, "lowest_empty": -5.12}, "HSE06-D3(BJ)": {"highest_filled": -6.53, "lowest_empty": -5.04}}, "dipole_e_Å": -1.46}, {"state": "the leaving gas", "is": "a molecule of HCl", "lengths_Å": {"H161–Cl159": 1.28}, "stiff_vibrations_per_cm": [2970], "bonded_neighbours_Å": {"Cl159": "H161 1.28", "H161": "Cl159 1.28"}, "loewdin_charges_e": {"Cl159": -0.19, "H161": 0.28, "mean of all atoms": 0.05}, "homo_lumo_gap_eV": {"r²SCAN+rVV10": 7.77, "HSE06-D3(BJ)": 8.29}}]}, "structures": {"about": "Positions in Å of the reacting groups and the atoms that hold them, with the vacuum along +z. The slab is periodic in its plane, so two bonded atoms may be printed a cell apart. The minima and saddles are r²SCAN+rVV10's.", "the path's start": "Si11 8.43 7.76 15.32; Si12 10.83 7.71 15.32; Ge23 7.78 5.81 14.12; Si27 7.83 9.62 14.03; Cl159 7.69 7.80 17.24; H161 7.80 7.33 20.18", "the saddle": "Si11 8.43 7.76 15.30; Si12 10.83 7.71 15.32; Ge23 7.78 5.81 14.12; Si27 7.83 9.62 14.03; Cl159 7.62 7.77 17.35; H161 6.92 7.64 18.87", "the path's end": "Si11 8.43 7.77 15.32; Si12 10.81 7.71 15.33; Ge23 7.77 5.84 14.13; Si27 7.83 9.62 14.02; Cl159 7.70 7.18 18.49; H161 7.66 5.93 18.14"}, "run_times": ["relaxations with the learned potential PET-MAD and D3(BJ) (160 atoms): 45 s on 8 vCPUs (AMD EPYC).", "search for the step's paths with the learned potential PET-MAD and D3(BJ) (161 atoms): 1,136 s on 16 vCPUs (Intel Xeon).", "r²SCAN+rVV10 relaxation in our DFT code, with the learned potential PET-MAD choosing the steps, 2 runs (159 to 160 atoms): 98 to 573 s each on 16 vCPUs (AMD EPYC).", "r²SCAN+rVV10 single point in our DFT code, with a search for lower electronic states, 6 runs (159 to 161 atoms): 242 to 751 s each on 16 vCPUs (AMD EPYC, Intel Xeon).", "r²SCAN+rVV10 relaxation of a molecule in our DFT code, with the learned potential PET-MAD choosing the steps, 2 runs (1 to 2 atoms): 17 to 35 s each on 8 vCPUs (AMD EPYC).", "r²SCAN+rVV10 single point of a molecule in our DFT code, with a search for lower electronic states, 2 runs (1 to 2 atoms): 24 to 34 s each on 8 vCPUs (AMD EPYC).", "a run of our DFT code that needed more memory, 3 runs (161 atoms): 689 to 968 s each on 16 vCPUs (AMD EPYC).", "r²SCAN+rVV10 search for saddles and their ends in our DFT code, with the learned potential PET-MAD choosing the steps (161 atoms): 2,885 s on 32 vCPUs (AMD EPYC).", "rev-vdW-DF2 single point of a molecule in our DFT code, with a search for lower electronic states, 2 runs (1 to 2 atoms): 10 to 19 s each on 8 vCPUs (AMD EPYC).", "RPBE single point of a molecule in our DFT code, with a search for lower electronic states, 2 runs (1 to 2 atoms): 7 to 10 s each on 8 vCPUs (AMD EPYC).", "HSE06-D3(BJ) single point of a molecule in our DFT code, with a search for lower electronic states, 2 runs (1 to 2 atoms): 8 to 19 s each on 8 vCPUs (AMD EPYC).", "rev-vdW-DF2 single point in our DFT code, with a search for lower electronic states (160 atoms): 154 s on 16 vCPUs (AMD EPYC).", "RPBE single point in our DFT code, with a search for lower electronic states (160 atoms): 127 s on 16 vCPUs (AMD EPYC).", "HSE06-D3(BJ) single point in our DFT code, with a search for lower electronic states (160 atoms): 28 s on one H200.", "rev-vdW-DF2 single points on 4 structures in our DFT code, with a search for lower electronic states (161 atoms): 791 s on 16 vCPUs (AMD EPYC).", "RPBE single points on 4 structures in our DFT code, with a search for lower electronic states (161 atoms): 959 s on 16 vCPUs (AMD EPYC).", "HSE06-D3(BJ) single points on 4 structures in our DFT code, with a search for lower electronic states (161 atoms): 127 s on one H200.", "r²SCAN+rVV10 force constants by finite differences in our DFT code, 3 runs (159 to 161 atoms): 923 to 2,936 s each on 16 vCPUs (AMD EPYC).", "r²SCAN+rVV10 force constants by finite differences in our DFT code, 2 runs (1 to 2 atoms): 24 to 37 s each on 8 vCPUs (AMD EPYC).", "r²SCAN+rVV10 force constants by finite differences in our DFT code, 2 runs (161 atoms): 1,149 to 1,243 s each on 32 vCPUs (AMD EPYC).", "single points of a molecule or a capped cluster in HSE06-D3(BJ), ωB97M-V, r²SCAN+rVV10, in a triple-zeta basis, in our DFT code, 7 runs (1 to 15 atoms): 3 to 22 s each on 8 vCPUs (AMD EPYC).", "CCSD(T) of a molecule or a capped cluster in a triple-zeta basis, with MP2 in a quadruple-zeta one, in our DFT code, 4 runs (14 to 15 atoms): 60 to 113 s each on 16 vCPUs (AMD EPYC).", "CCSD(T) of a molecule or a capped cluster in a triple-zeta basis, with MP2 in a quadruple-zeta one, in our DFT code, 3 runs (1 to 13 atoms): 2 to 116 s each on 8 vCPUs (AMD EPYC)."]}